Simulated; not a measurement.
{"formula": "RbNiPO4", "space_group": "R-3", "property": "band gap", "method": {"name": "HSE06, without phonons or spin–orbit coupling", "program": "dft", "known_error": "In our tests on 44 magnetic insulators of 3d metals, HSE06 missed the measured gap, mostly an edge of absorption, by 0.7 eV on average, and was usually too wide."}, "notes": ["Whether the gap is direct is judged in the zone of the magnetic cell, which is twice as large as the crystal's primitive cell and folds its bands.", "Excitations within a partly filled d shell can absorb light far below this gap.", "The remaining notes are on the crystal's structure and ground state.", "r²SCAN+U can choose the wrong magnetic order, or give one to a crystal that really has none."], "structure": {"cell": {"a": 4.873, "c": 29.16}, "sites": [["Rb", "6c", 0, 0, 0.2105], ["Ni", "6c", 0, 0, 0.3346], ["P", "6c", 0, 0, 0.0582], ["O", "6c", 0, 0, 0.1105], ["O", "18f", 0.0047, 0.3052, 0.9592]], "relaxed_in": "r²SCAN+U (U = 2.4 eV on Ni)", "starting_structure": "a guess, made by putting other elements into another crystal's structure, and relaxing or resizing it with learned potentials"}, "values": {"band_gap_eV": 5.39, "gap_type": "direct", "least_direct_gap_eV": 5.39, "sizes_of_the_largest_moments_within_atomic_spheres_μB": {"Ni": 1.74}}, "ground_state": {"method": "r²SCAN+U", "program": "dft", "energy_above_hull_meV_per_atom": 0, "band_gap_eV": 4.15, "magnetic_order": "antiferromagnetic"}, "run_times": {"this_property": ["HSE06 single point with band energies (28 atoms, 16 k-points, bands at 6 k-points, spin-polarised): 2.2 min on 16 vCPUs (Intel Xeon)."]}}